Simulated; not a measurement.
{"formula": "CrNbO4", "space_group": "C2/m", "property": "magnetocrystalline anisotropy and orbital moments", "method": {"name": "r²SCAN with spin–orbit coupling, in the projected form, by second variation", "program": "dft", "known_error": "On insulators with first-row d³ or high-spin d⁵ ions in our tests, it missed the measured anisotropy by up to 0.35 meV per magnetic atom. On eight of those in the DFT code, second variation missed by up to 0.13 meV, which was half of that crystal's measured value, and gave the wrong sign for one with a tiny anisotropy. r²SCAN has no unique form for spins that can tilt. On 60 random magnets with small cells, in the DFT code but with older PAW data and coarser k-meshes, the spin–orbit part in its multicollinear form, which we trust less, differed from the projected form's by a median of 21%, and had the other sign for 6. In the projected form, second variation came within 10% of self-consistent runs for 56 of the 58 of those that had both."}, "notes": ["Spin–orbit coupling is added to the collinear state by second variation. In r²SCAN the spin moments within atomic spheres are Cr ±2.36 μB. This calculation leaves out the U, so its moments and gap differ from the ground state's. Without spin–orbit coupling, and on a rough k-mesh, the gap is about 2.1 eV.", "The anisotropy is for 0 K, and includes the dipolar energy. We haven't tested the orbital moments against measurements.", "The remaining notes are on the crystal's structure and ground state.", "In our tests on oxides, the gap in r²SCAN with a U missed measured ones by 0.5 eV on average, and was about as often too wide as too narrow.", "r²SCAN+U can choose the wrong magnetic order, or give one to a crystal that really has none."], "structure": {"cell": {"a": 12.337, "b": 3.871, "c": 6.605, "beta": 107.78}, "sites": [["Cr", "4i", 0.204, 0, 0.32], ["Nb", "4i", 0.1044, 0, 0.7305], ["O", "4i", 0.0545, 0, 0.3624], ["O", "4i", 0.1423, 0, 0.0143], ["O", "4i", 0.2606, 0, 0.643], ["O", "4i", 0.3631, 0, 0.3008]], "relaxed_in": "r²SCAN+U (U = 1 eV on Cr)", "starting_structure": "a calculated one from the Open Quantum Materials Database"}, "values": {"anisotropy_constant_MJ_per_m3": 0.097, "anisotropy_energy_meV_per_magnetic_atom": 0.046, "easy_axis": "b", "hard_axis": "[0.03 0 1]", "direction_is_clear_of_the_known_error": false, "orbital_moments_μB": {"spins along b": {"Cr": -0.027}, "spins along [201]": {"Cr": -0.026}}}, "ground_state": {"method": "r²SCAN+U", "program": "dft", "energy_above_hull_meV_per_atom": 0, "magnetic_order": "antiferromagnetic"}, "notes_on_the_results": {"notes": ["In the calculated order, spins are parallel out to 3.87 Å, and opposed in all of the Cr–Cr pairs at 5.08 Å and in all at 5.50 Å. The real crystal's pattern can be another.", "The easiest direction comes out as b. Spins along [201] cost 0.046 meV per magnetic atom more, and along [0.03 0 1], the hardest, 0.098. The barrier between the first two is K = 0.097 MJ/m³. K is less than semilocal functionals usually miss by in an insulator, so which direction is easier isn't settled.", "In meV per magnetic atom, the energy along [201] less that along b is made of +0.0088 from spin–orbit coupling in second variation and +0.0369 from the dipolar fields between the atoms (without a sample's shape). Half the change in each element's spin–orbit energy is Cr +0.0030, Nb +0.0075, O −0.0015. That splits what two elements cause together equally between them, and would add up to the first part if second order were exact.", "Orbital moments are means over a site's atoms, projected on orthogonalised (Löwdin) atomic orbitals, in second variation, and positive where parallel to the atom's spin.", "The dipolar part is summed over the spin density of the run without spin–orbit coupling. It leaves out each atom's field on itself, taking an atom to be all the points that lie nearest to it. With touching spheres as the atoms, it would be +0.0380 meV per magnetic atom, in place of +0.0369.", "In its projected form, r²SCAN sees the spin density only along the direction that is being tested, so a tilt of the spins away from that direction has no exchange field.", "The finest k-mesh has 288 points, with a smearing of 0.05 eV. The directions are compared by their free energies at that smearing. The PAW data and the cutoff, of 594 eV, are the defaults of the DFT code."]}, "run_times": {"this_property": ["r²SCAN single point (24 atoms, 36 k-points, spin-polarised): 57 s on 4 vCPUs (Intel Xeon).", "NumPy and SciPy, dipolar sum over the spin density: 34 s on 4 vCPUs (Intel Xeon).", "r²SCAN single point with force-theorem magnetic anisotropy, continued from the converged state, 2 runs (24 atoms, 36 k-points, spin-polarised): 3.0 min and 11 min (288-point k-mesh for the non-self-consistent bands) on 4 vCPUs (Intel Xeon).", "Together these used 61 vCPU-minutes."]}}